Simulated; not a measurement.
{"formula": "Y3MgPd12", "space_group": "P4/mmm", "property": "optical response and colour of a metal", "method": {"name": "r²SCAN", "program": "dft", "known_error": "In our tests on 21 metals, its reflectance near 633 nm missed the measured one by 4 percentage points in the median, but by 19 to 28 in copper, TiN and AuAl₂, and in an earlier test by 38 in VN."}, "notes": ["The spectrum is that of independent particles, without local fields or spin–orbit coupling. The free electrons' damping isn't calculated, but taken as 0.1 eV. The transitions between bands are smeared by 0.1 eV, and their lifetimes, which would smooth peaks and dips, are left out.", "A reflectance is a flat surface's at normal incidence, and the colour is that of its mirror reflection in daylight. They and ε are means over polarisations. The film is free-standing and has that mean ε, and the sunlight is AM1.5G. The sphere is far smaller than the wavelength, and a value for a range is a mean over photon energy.", "The lowest plasmon is taken as the first energy at which ε₁ rises through zero with an ε₂ under 2, or under 5 if that zero is sharp. The strongest peak of energy loss can lie far higher. Over 8 eV ε₁ often grazes zero, so the plasmon can be many eV wide, and another zero could have counted. Its energy hasn't been tested against measurement."], "structure": {"cell": {"a": 4.078, "c": 16.061}, "sites": [["Y", "1a", 0, 0, 0], ["Y", "2g", 0, 0, 0.2569], ["Mg", "1b", 0, 0, 0.5], ["Pd", "1c", 0.5, 0.5, 0], ["Pd", "1d", 0.5, 0.5, 0.5], ["Pd", "2h", 0.5, 0.5, 0.2549], ["Pd", "4i", 0, 0.5, 0.1277], ["Pd", "4i", 0, 0.5, 0.3837]], "relaxed_in": "r²SCAN", "starting_structure": "a calculated one from the Alexandria database"}, "values": {"unscreened_plasma_energy_of_free_electrons_eV": 4.13, "least_unscreened_plasma_energy_over_polarisations_eV": 3.58, "polarisation_of_plasmon_and_onset": "across c", "lowest_plasmon_eV": 9.27, "interband_onset_eV": null, "reflectance_percent": {"450 nm": 57, "550 nm": 51, "633 nm": 44, "650 nm": 43}, "permittivity_at_633_nm": {"ε1": 11, "ε2": 15}, "interband_ε2": {"0.5 eV": 32, "0.75 eV": 18, "1 eV": 18, "1.25 eV": 11, "1.5 eV": 11, "2 eV": 15, "3 eV": 19, "5 eV": 8.5}, "colour_CIELAB": {"L*": 76, "a*": -4, "b*": -7, "C*": 8}, "sunlight_absorbed_by_an_opaque_piece_percent": 48, "daylight_through_a_10_nm_film_percent": 21, "width_of_hyperbolic_range_eV": 0.0, "absorption_of_a_small_sphere_in_water_um2_per_um3": {"400 to 700 nm": 10, "700 to 1350 nm": 7.7}, "mean_interband_ε2_from_800_to_2500_nm": 16}, "ground_state": {"method": "r²SCAN", "program": "dft", "energy_above_hull_meV_per_atom": 11, "magnetic_order": "none"}, "notes_on_the_results": {"notes": ["The free electrons' plasma energy is 4.13 eV (4.4 across c and 3.6 along c). The plasmon is given for light polarised across c, where the crystal conducts best. That polarisation's ε₁ first rises through zero at 1.26 eV, but with an ε₂ of 11 that is too damped to count as a plasmon. The lowest zero that is sharp, or has little loss, is the plasmon at 9.27 eV.", "Up to 8 eV, the mean ε₂ of the transitions between bands has local peaks of 26 at 2.5 eV and 11 at 4.4 eV. For light polarised across c, the ε₂ of the transitions between bands is already over 1 at 0.3 eV, the lowest energy that is looked at, so no onset is given. A clear window, in which it stays under 1 just above the plasmon, is looked for only where the plasmon lies under 5 eV.", "Between 0.5 and 5 eV, a small sphere of it in water absorbs with its most prominent peak at 1.26 eV, where its cross-section for each volume is 11 μm² per μm³ and ε is −0.01 + 11i for the polarisation that absorbs most. By 5 eV that cross-section has risen further, to 62. The sphere's plasmon needs ε₁ near −3.5 and a small ε₂.", "From 3.77 eV to 3.95 eV, ε₁ is negative for one polarisation and positive for another, and that is the widest of several such stretches. But to count as hyperbolic it has to be larger in size than ε₂ in both, and no such range is 0.05 eV wide. Within that stretch it comes nearest at 3.84 eV, where ε is 0.21 + 10i across c and −1.0 + 8.5i along c."]}, "run_times": {"this_property": ["r²SCAN single point with independent-particle optics (16 atoms, 256 k-points, 128-point k-mesh for the optics, 287 bands, k·p interpolation between the k-points): 9.2 min on 4 vCPUs (Intel Xeon)."]}}